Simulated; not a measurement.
{"formula": "AgAl3", "space_group": "P2/c", "property": "plasma frequency and Fermi velocity", "method": {"name": "r²SCAN", "program": "The DFT code and BoltzTraP2 26.3.1", "known_error": "In our tests on 28 metals, its plasma frequencies missed the measured ones by 13% in the median and were mostly too high, most of all in the magnets Fe and FeSn, at 1.7 and 2.6 times the measured."}, "notes": ["BoltzTraP2 interpolated the bands from 3296 irreducible k-points. The sums over the Fermi surface are at 300 K, without spin–orbit coupling. The plasma frequency is Drude's, unscreened. All electrons are taken to have one mean free path λ, which isn't calculated. Correlations that make electrons heavier are left out."], "values": {"plasma_frequency_eV": 8.56, "rms_fermi_velocity_1e5_m_per_s": 12.0, "resistivity_times_mean_free_path_1e-16_ohm_m2": 8.4, "lowest_plasma_frequency_eV": 8.37, "highest_plasma_frequency_eV": 8.91, "resistivity_times_mean_free_path_along_best_axis_1e-16_ohm_m2": 7.86, "resistivity_times_mean_free_path_along_worst_axis_1e-16_ohm_m2": 8.86}, "structure": {"cell": {"a": 4.918, "b": 5.76, "c": 4.911, "beta": 109.87}, "sites": [["Ag", "2e", 0, 0.1359, 0.25], ["Al", "2e", 0, 0.6286, 0.25], ["Al", "2f", 0.5, 0.3776, 0.25], ["Al", "2f", 0.5, 0.8744, 0.25]], "relaxed_in": "r²SCAN", "starting_structure": "a calculated one from the Alexandria database"}, "ground_state": {"method": "r²SCAN", "program": "dft", "energy_above_hull_meV_per_atom": 50, "magnetic_order": "none"}, "notes_on_the_results": {"notes": ["The plasma frequency is 8.91 eV at 2° from [10−1], 8.39 at 2° from [101] and 8.37 along b, with a root mean square of 8.56. On their own k-mesh, these sums have 0.32 states per eV and atom at the Fermi level.", "The resistivity times λ is 7.86 × 10⁻¹⁶ Ω m² at 2° from [10−1], 8.55 at 2° from [101] and 8.86 along b, with a harmonic mean of 8.40.", "The remaining notes are on the crystal's structure and ground state.", "Another structure of this formula, one from Alexandria in space group Pmmn, lies 44 meV per atom below the crystal."]}, "run_times": {"this_property": ["r²SCAN single point with band energies, 8 runs (8 atoms, 384 k-points): from 4 s (bands at 166 k-points) to 20 s (bands at 1,162 k-points) on 16 vCPUs, summing to 87 s.", "BoltzTraP2, band interpolation and Boltzmann transport, 3 runs (8 atoms, 9 bands): from 18 s (456 irreducible k-points) to 19 s (166 irreducible k-points) on 4 vCPUs (Intel Xeon), summing to 55 s.", "BoltzTraP2, band interpolation and Boltzmann transport (8 atoms, 8 bands, 3,296 irreducible k-points): 33 s on 32 vCPUs (Intel Xeon).", "Together these used 44 vCPU-minutes."]}}